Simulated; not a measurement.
{"formula": "MgNi3C", "space_group": "Pm-3m", "property": "electron–phonon coupling and superconductivity", "method": {"name": "An attempt at harmonic phonons and their coupling to the electrons by linear response in r²SCAN, without spin–orbit coupling, and then at the isotropic Eliashberg equations, with an assumed μ* of 0.13, the conventional value (arXiv:cond-mat/9604124), which we take at the phonons' root mean square energy", "program": "dft", "known_error": "In our tests on 39 superconductors it gave 0.3 to 5.5 times the measured transition temperature, and typically 1.3 times, on 20 its λ was typically 1.5 times the value inferred from experiment, and a few metals that hardly superconduct, or don't, got transitions of up to 12 K."}, "notes": ["The DFT code relaxed the crystal again in r²SCAN, where its volume is the same. Linear response gave its harmonic phonons and their coupling to the electrons, on a mesh that stands for a supercell 13 Å wide. The electrons' smearing of 0.4 eV, with which the phonons were calculated, can hide a weak charge-density wave. For the sums over the Fermi surface, the phonons and their coupling were interpolated onto a much denser mesh.", "In our test, V and two compounds of Ni got three to five times their measured transitions, and other crystals that are rich in V, Cr or Ni may too."], "caution": "Some of these results are doubtful; see the notes after them.", "values": {"electron_phonon_coupling_lambda": null, "superconducting_temperature_K": null}, "structure": {"cell": {"a": 3.784}, "sites": [["Mg", "1a", 0, 0, 0], ["Ni", "3c", 0, 0.5, 0.5], ["C", "1b", 0.5, 0.5, 0.5]], "relaxed_in": "r²SCAN", "starting_structure": "a calculated one from the Materials Project"}, "measured": ["The measured superconducting critical temperature is 7.63 K, by heat capacity, on a polycrystal (Mao et al., arXiv:cond-mat/0105280, 2001).", "The measured Sommerfeld coefficient is 31.4 mJ/K² per mole of formula units, below 30 K, from the normal-state heat capacity, on a polycrystal (Wälte et al., arXiv:cond-mat/0402421, 2004).", "A measured coefficient includes the enhancement of the electrons' mass by phonons and by spin fluctuations."], "ground_state": {"method": "r²SCAN", "program": "dft", "energy_above_hull_meV_per_atom": 53, "magnetic_order": "ferromagnetic", "kind_of_order_is_decided_in_this_method": false}, "notes_on_the_results": {"notes": ["No value is given. The ground state has moments, which a run in PBEsol didn't keep, and this calculation is of the crystal without them.", "The run's numbers follow all the same. They may be far off.", "Coupling: λ = 2.72, with 0.94 states per eV per atom at r²SCAN's Fermi level. The phonons that couple have a logarithmic mean of 9.6 meV and a root mean square of 14.5 meV, so λ⟨ω²⟩ = 572 meV². That product goes inversely as the mass of the atoms that move, so it weighs light atoms most, and compares the strength of scattering only between crystals of like masses. The highest phonon is 85.1 meV.", "Phonons under 8.6 meV give half of λ. By wavevector, the 34% of the zone that couples most strongly gives half. The three lowest of the 15 branches give 78%. By the atoms that move, Mg gives 0.20, Ni gives 2.47 and C gives 0.05.", "Transition: the isotropic Eliashberg equations give 22.4 K with an assumed repulsion of μ* = 0.13 at the phonons' root mean square energy, 24.4 K with 0.10 and 20.5 K with 0.16. McMillan's formula gives 18.1 K, and Allen and Dynes's 23.8 K.", "The anisotropic equations, which let the gap vary over the Fermi surface as it can in a clean crystal, and follow the density of states away from the Fermi level, give 21.4 K. At a quarter of that temperature, the middle 90% of the states at the Fermi level have gaps of 2.77 to 5.62 meV, a spread of 65% of their mean.", "The coupling makes the electrons 1 + λ = 3.72 times as heavy, and with that their heat capacity over the temperature is γ = 41.35 mJ/(mol K²) per formula unit. The bands alone give a plasma energy of E = 3.4 eV and a Fermi speed of v = 0.23 × 10⁶ m/s, in the mean over directions. Without defects, the London penetration depth is then ħc√(1 + λ)/E = 111 nm. Mitrović's fit gives a superconducting gap of Δ = 4.98 meV for the isotropic transition, and so a coherence length of ħv/(πΔ(1 + λ)) = 2.58 nm.", "With an eighth of the points on the mesh for the Fermi surface, λ comes out within 1%, and the transition within 0.1 K. The full mesh's density of states is within 3% of the converged one. The phonons' own mesh wasn't refined.", "Its λ is over 1.3, and one so large is often overstated. In our test, three compounds with one got about two to four times the λ that measurements give. Spin fluctuations are left out, and if they are strong here they would lower the transition, or remove it.", "The remaining notes are on the crystal's structure and ground state.", "The magnetic order is undecided, since the lowest states are too close to rank with confidence. DFT often gives a metal weak moments that the real one lacks, so this one's may not be real."]}, "run_times": {"this_property": ["r²SCAN single point, 2 runs (5 atoms): 6 s (256 k-points) and 6 s (1,458 k-points) on 4 vCPUs (Intel Xeon).", "r²SCAN relaxation (5 atoms, 686 k-points, 4 steps): 10 s on 4 vCPUs (Intel Xeon Platinum 8175M).", "r²SCAN DFPT electron–phonon coupling with its ground state, Boltzmann resistivity and Eliashberg equations (5 atoms, 864 k-points, 32-point q-mesh, 16,384-point fine k- and q-mesh): 8.6 min on 16 vCPUs (AMD EPYC).", "Together these used 2.3 vCPU-hours."]}}